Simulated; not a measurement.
{"formula": "VNi4Pt4", "space_group": "P1", "property": "electric field gradients and quadrupole couplings", "method": {"name": "r²SCAN", "program": "our DFT code", "known_error": "These runs use our DFT code's usual PAW data, as the ground state did."}, "notes": ["The gradients are for atoms at rest. Vzz is the tensor's principal value of largest size. A coupling is the size of eQVzz/h, for the isotope's tabulated quadrupole moment Q (Stone, IAEA, INDC(NDS)-0833, 2021). A site's number counts its element's sites in the structure's order.", "Spin–orbit coupling is left out, which can move the gradients at and beside Pt. In our tests it moved some heavy elements' by next to nothing, and Bi's in Bi₂Se₃ by over half.", "The gradients are those of the magnetic state, whose order, uneven filling of the orbitals or slight distortion can give a site a gradient or an asymmetry that the structure's symmetry forbids. Where it makes a site's atoms differ, the largest is given. An NQR line leaves out the hyperfine field of that order, which would split it.", "The remaining notes are on the crystal's structure and ground state.", "r²SCAN can give a metal moments that are too large, or that the real one lacks, and can choose the wrong order."], "caution": "Some of these results are doubtful; see the notes after them.", "values": {"sites": {"V": {"Vzz_1e21_V_per_m2": 1.35, "asymmetry": 0.42, "isotope": "51V", "quadrupole_coupling_size_MHz": 1.7, "highest_NQR_line_MHz": 0.358}, "Ni1": {"Vzz_1e21_V_per_m2": 1.37, "asymmetry": 0.27, "isotope": "61Ni", "quadrupole_coupling_size_MHz": 5.38, "highest_NQR_line_MHz": 2.72}, "Ni2": {"Vzz_1e21_V_per_m2": -2.1, "asymmetry": 0.81, "isotope": "61Ni", "quadrupole_coupling_size_MHz": 8.21, "highest_NQR_line_MHz": 4.54}, "Ni3": {"Vzz_1e21_V_per_m2": 2.08, "asymmetry": 0.06, "isotope": "61Ni", "quadrupole_coupling_size_MHz": 8.15, "highest_NQR_line_MHz": 4.08}, "Ni4": {"Vzz_1e21_V_per_m2": 1.07, "asymmetry": 0.72, "isotope": "61Ni", "quadrupole_coupling_size_MHz": 4.18, "highest_NQR_line_MHz": 2.26}, "Pt1": {"Vzz_1e21_V_per_m2": 7.78, "asymmetry": 0.42, "Vzz_axis": "towards a neighbouring Ni"}, "Pt2": {"Vzz_1e21_V_per_m2": 8.33, "asymmetry": 0.38, "Vzz_axis": "at 45° to its shortest bond (to Ni)"}, "Pt3": {"Vzz_1e21_V_per_m2": 8.7, "asymmetry": 0.33, "Vzz_axis": "at 79° to its shortest bond (to Ni)"}, "Pt4": {"Vzz_1e21_V_per_m2": -2.98, "asymmetry": 0.71, "Vzz_axis": "along its bonds to Ni and Pt"}}}, "structure": {"cell": {"a": 4.545, "b": 4.597, "c": 5.945, "alpha": 82.73, "beta": 74.79, "gamma": 79.41}, "sites": [["V", "1a", 0, 0, 0], ["Ni", "1a", 0.1097, 0.2273, 0.555], ["Ni", "1a", 0.2238, 0.4576, 0.1109], ["Ni", "1a", 0.3303, 0.6791, 0.6645], ["Ni", "1a", 0.8846, 0.7706, 0.4475], ["Pt", "1a", 0.421, 0.8955, 0.2321], ["Pt", "1a", 0.538, 0.1178, 0.7755], ["Pt", "1a", 0.6827, 0.3279, 0.3336], ["Pt", "1a", 0.8035, 0.5536, 0.8817]], "relaxed_in": "r²SCAN", "starting_structure": "a calculated one from the Alexandria database"}, "ground_state": {"method": "r²SCAN", "program": "our DFT code", "energy_above_hull_meV_per_atom": 55, "magnetic_order": "ferrimagnetic"}, "notes_on_the_results": {"notes": ["By Löwdin's projections in our DFT code, Pt1's d orbitals hold 8.99 electrons, and dxy + dx²−y² − (dxz + dyz)/2 − dz² is +0.04, with z along the axis of Vzz; Pt2's d orbitals hold 8.99 electrons, and dxy + dx²−y² − (dxz + dyz)/2 − dz² is +0.02, with z along the axis of Vzz; Pt3's d orbitals hold 8.98 electrons, and dxy + dx²−y² − (dxz + dyz)/2 − dz² is +0.01, with z along the axis of Vzz. These counts move charge from anions to cations, so they compare only between sites with like neighbours, and to about 0.03 electron. A positive imbalance makes Vzz more positive, but uneven p orbitals, which aren't counted, often outweigh it.", "The gradient at Pt1, Pt2, Pt3 and Pt4 is what is left of large parts that cancel.", "The gradient at Ni1, Ni2, Ni3 and Ni4 is less sure than the known error says. In our repeats of gradients over 0.3 × 10²¹ V/m² that passed our other checks, our DFT code's and VASP's sizes differed by over a quarter at 17 of 48 sites of Ni, against 4% of the sites of most other elements.", "At V, Ni1, Ni2, Ni3 and Ni4, a coarser mesh of k-points may change the gradient by up to a quarter, or by 0.04 × 10²¹ V/m² where it is small.", "We haven't compared a gradient at Pt1, Pt2, Pt3 and Pt4 with measurement, so the known error doesn't cover it.", "Where the asymmetry is near 1, Vzz's sign and axis say little."]}, "run_times": {"this_property": ["Our DFT code, r²SCAN single point with electric field gradients (9 atoms, 3,564 k-points, spin-polarised): 12 min on 60 vCPUs (Intel Xeon).", "Our DFT code, r²SCAN single point with electric field gradients on a coarser k-mesh as a check (9 atoms, 1,680 k-points, spin-polarised): 3.5 min on 16 vCPUs (Intel Xeon).", "Our DFT code, r²SCAN single point (9 atoms, 792 k-points, spin-polarised): 4.4 min on 16 vCPUs (AMD EPYC).", "Together these used 15 vCPU-hours."]}}